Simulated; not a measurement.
{"material": "amorphous Ti₀.₆Nb₀.₄O₂.₂ on GaN", "family": "amorphous insulators on GaN and silicon carbide", "design": {"channel": "GaN", "host": "Ti", "guest": "Nb", "share": 0.4, "nitrogen": 0}, "what": "one cell of amorphous Ti₀.₆Nb₀.₄O₂.₂", "formula": "Nb12Ti18O66", "method": "Quenched from the melt with the learned potential PET-MAD, which also gave the vibrations, and relaxed with its cell in r²SCAN (our DFT code). The gap with vibrations is from one snapshot, so its difference from the gap at rest is noisy. A gap is at Γ. It passes over one filled level for every 20 anions, and up to as many empty ones that are spread over fewer than ten atoms. The optical permittivity is from r²SCAN in VASP.", "check_against_measurements": {"summary": "Barriers for holes were compared with 18 photoemission values from three groups, mostly of simple oxides on GaN. A change of insulator within one group's values was 0.63 eV off, against 1.03 eV for predicting no change, but among the metal oxides alone it was hardly better than predicting no change. Barriers for electrons failed the same check (1.6 eV off, no better than no change), and oxynitrides, the interface's own dipole and the other properties are unchecked.", "properties": {"barrier for holes": {"bar": "missed, with an error in a change of 0.63 eV, where 0.5 was allowed and predicting no change gives 1.03", "least_change_taken_as_resolved": "0.65 eV"}}, "failed": {"barrier for electrons": "an error in a change of 1.63 eV, against a bar of 0.50 and 1.60 for predicting no change"}}, "known_limit": "Against 12 measured cases on GaN and SiC, ten of this method's conduction edges were within about 0.8 eV, as often high as low. MgO's was about 3 eV too low, and that of an oxide of Al and Ti 1.5 eV too high. So a change in the barrier for electrons between insulators was no better than predicting none.", "caveats": ["By our own rule, a cell is partly crystallised if its cations' strongest Bragg peak is over half a perfect crystal's. Glassy ones have 0.15 to 0.4 of it, and some lie between.", "The hybrid's gaps of these glasses can miss those of real films by about 2 eV either way. Silica's is 9.9 eV against a measured 8.9 (Afanas'ev and Stesmans, 2000), and MgO's barriers on GaN are 2.3 eV for holes and 0.1 for electrons, against a measured 1.2 and 2.8 (Supardan and colleagues, 2019)."], "quench_ps": 13.8, "partly_crystallised": false, "density_g_cm3": 3.177, "optical_permittivity_zz": 3.841, "gap_ev": {"r2scan": 3.496, "hse06": 4.616, "dielectric_dependent_pbe0": 5.48, "dielectric_dependent_pbe0_with_vibrations": 5.167}, "cations": {"Nb": {"anions_around": 5.417, "median_bond_angstrom": 1.927}, "Ti": {"anions_around": 4.833, "median_bond_angstrom": 1.859}}, "largest_force_left_ev_angstrom": 0.031, "structure_from_learned_potential": {"lattice_angstrom": [[11.633, 0.0, 0.0], [0.0, 11.633, 0.0], [0.0, 0.0, 11.633]], "sites_fractional": [["O", 0.4128, 0.7893, 0.5414], ["Nb", 0.5178, 0.3136, 0.315], ["O", 0.2284, 0.1103, 0.9274], ["O", 0.1309, 0.8382, 0.8946], ["Ti", 0.6393, 0.5009, 0.094], ["O", 0.4979, 0.5654, 0.0443], ["O", 0.967, 0.8644, 0.0557], ["Ti", 0.1567, 0.7017, 0.3664], ["O", 0.3531, 0.9478, 0.9047], ["O", 0.844, 0.8448, 0.5427], ["O", 0.398, 0.5397, 0.581], ["O", 0.2664, 0.5962, 0.4018], ["O", 0.6823, 0.2762, 0.3304], ["O", 0.7236, 0.7495, 0.7203], ["Nb", 0.6761, 0.0808, 0.9798], ["Ti", 0.8503, 0.1962, 0.5085], ["O", 0.327, 0.9725, 0.1417], ["O", 0.2689, 0.3501, 0.5811], ["Ti", 0.275, 0.2275, 0.252], ["O", 0.0161, 0.2494, 0.9265], ["O", 0.8551, 0.476, 0.3275], ["O", 0.9286, 0.2457, 0.3609], ["Ti", 0.0813, 0.6325, 0.7399], ["Ti", 0.2695, 0.8024, 0.6025], ["Ti", 0.4783, 0.5052, 0.7071], ["O", 0.225, 0.3471, 0.9183], ["O", 0.455, 0.6303, 0.804], ["O", 0.8666, 0.9002, 0.8535], ["O", 0.3922, 0.3933, 0.7672], ["O", 0.906, 0.4336, 0.9717], ["O", 0.2178, 0.6973, 0.7071], ["O", 0.6977, 0.2411, 0.9607], ["Ti", 0.8511, 0.2869, 0.9856], ["Nb", 0.2293, 0.3596, 0.7493], ["O", 0.9741, 0.7602, 0.7253], ["Ti", 0.7472, 0.6462, 0.3394], ["O", 0.8, 0.0645, 0.443], ["O", 0.7004, 0.5246, 0.9511], ["Ti", 0.9685, 0.7944, 0.9076], ["O", 0.0045, 0.6015, 0.5943], ["O", 0.7251, 0.2531, 0.5864], ["O", 0.8448, 0.2935, 0.7939], ["O", 0.6169, 0.901, 0.4426], ["O", 0.6052, 0.6627, 0.4015], ["Ti", 0.7278, 0.8286, 0.8569], ["O", 0.0162, 0.6308, 0.8871], ["O", 0.0182, 0.6341, 0.3607], ["O", 0.134, 0.2318, 0.7284], ["Ti", 0.9951, 0.1735, 0.7724], ["Nb", 0.7752, 0.3797, 0.6784], ["Ti", 0.0296, 0.1634, 0.2463], ["O", 0.9372, 0.1515, 0.6248], ["O", 0.1313, 0.4793, 0.7399], ["O", 0.3517, 0.7513, 0.0385], ["O", 0.8621, 0.1082, 0.9619], ["Nb", 0.473, 0.6884, 0.953], ["Ti", 0.7695, 0.9133, 0.423], ["O", 0.6643, 0.982, 0.8563], ["Nb", 0.8171, 0.3335, 0.2606], ["O", 0.8382, 0.5391, 0.7401], ["Ti", 0.847, 0.5572, 0.8989], ["Nb", 0.9154, 0.0092, 0.0893], ["O", 0.5188, 0.0906, 0.0222], ["O", 0.8237, 0.715, 0.9388], ["Ti", 0.3658, 0.0591, 0.0196], ["Nb", 0.203, 0.9635, 0.8351], ["O", 0.5982, 0.7828, 0.9513], ["Nb", 0.3127, 0.4494, 0.4651], ["Nb", 0.9776, 0.5048, 0.4615], ["Ti", 0.5118, 0.7866, 0.4206], ["O", 0.5347, 0.3999, 0.1872], ["O", 0.4335, 0.802, 0.287], ["O", 0.3093, 0.1982, 0.0979], ["O", 0.6272, 0.4481, 0.6911], ["Nb", 0.8517, 0.7082, 0.6266], ["O", 0.0528, 0.0373, 0.806], ["O", 0.7506, 0.3801, 0.1214], ["Ti", 0.326, 0.8229, 0.1762], ["O", 0.3111, 0.3665, 0.3172], ["O", 0.2504, 0.9361, 0.6832], ["O", 0.7001, 0.5988, 0.1944], ["O", 0.1684, 0.8025, 0.4862], ["Nb", 0.154, 0.2389, 0.0142], ["O", 0.1906, 0.7767, 0.2344], ["O", 0.7443, 0.9994, 0.104], ["O", 0.9034, 0.244, 0.1452], ["O", 0.9358, 0.0323, 0.2499], ["O", 0.1302, 0.2912, 0.1691], ["O", 0.0622, 0.0969, 0.0921], ["O", 0.1139, 0.4373, 0.449], ["O", 0.8887, 0.3888, 0.5542], ["O", 0.4791, 0.3973, 0.4439], ["O", 0.4291, 0.1825, 0.2939], ["O", 0.1655, 0.1387, 0.3207], ["O", 0.7916, 0.792, 0.3181], ["O", 0.8135, 0.6171, 0.4938]]}, "structure_after_r2scan": {"lattice_angstrom": [[11.459, -0.075, 0.033], [-0.075, 12.286, -0.09], [0.033, -0.09, 11.261]], "sites_fractional": [["O", 0.4022, 0.7858, 0.5519], ["Nb", 0.5072, 0.3137, 0.3172], ["O", 0.2397, 0.1163, 0.9148], ["O", 0.1312, 0.8531, 0.8928], ["Ti", 0.6327, 0.4975, 0.1145], ["O", 0.5016, 0.586, 0.1043], ["O", 0.9877, 0.8628, 0.0788], ["Ti", 0.1688, 0.6912, 0.3445], ["O", 0.3543, 0.9567, 0.8889], ["O", 0.8448, 0.8348, 0.5452], ["O", 0.3853, 0.5369, 0.589], ["O", 0.2791, 0.5914, 0.3824], ["O", 0.6745, 0.2808, 0.3311], ["O", 0.7266, 0.7552, 0.7313], ["Nb", 0.6835, 0.0868, 0.9561], ["Ti", 0.843, 0.1749, 0.5036], ["O", 0.3288, 0.9659, 0.1301], ["O", 0.2641, 0.3507, 0.5749], ["Ti", 0.2697, 0.2191, 0.2579], ["O", 0.0132, 0.2637, 0.936], ["O", 0.8866, 0.446, 0.3262], ["O", 0.9194, 0.2254, 0.3623], ["Ti", 0.0803, 0.6288, 0.7474], ["Ti", 0.2535, 0.8009, 0.5992], ["Ti", 0.4775, 0.4929, 0.7092], ["O", 0.2322, 0.3452, 0.9208], ["O", 0.4723, 0.6027, 0.825], ["O", 0.8832, 0.9076, 0.8973], ["O", 0.3931, 0.3832, 0.7634], ["O", 0.8866, 0.4457, 0.9667], ["O", 0.2112, 0.702, 0.7112], ["O", 0.6979, 0.2419, 0.9531], ["Ti", 0.8482, 0.2988, 0.9797], ["Nb", 0.2216, 0.3614, 0.7428], ["O", 0.9694, 0.7571, 0.7402], ["Ti", 0.73, 0.6613, 0.3545], ["O", 0.7869, 0.0498, 0.4432], ["O", 0.677, 0.5535, 0.9671], ["Ti", 0.9812, 0.7885, 0.9357], ["O", 0.0036, 0.6117, 0.5962], ["O", 0.7328, 0.2611, 0.5763], ["O", 0.8475, 0.3037, 0.7916], ["O", 0.6063, 0.897, 0.4709], ["O", 0.5864, 0.6678, 0.4184], ["Ti", 0.7351, 0.8376, 0.8674], ["O", 0.0204, 0.6345, 0.9027], ["O", 0.0254, 0.6297, 0.3458], ["O", 0.1158, 0.2468, 0.7336], ["Ti", 0.9784, 0.1708, 0.785], ["Nb", 0.7794, 0.3832, 0.6719], ["Ti", 0.0194, 0.1529, 0.2356], ["O", 0.9258, 0.1446, 0.631], ["O", 0.1363, 0.4858, 0.7444], ["O", 0.3817, 0.7521, 0.0207], ["O", 0.8669, 0.1166, 0.9245], ["Nb", 0.5092, 0.6701, 0.969], ["Ti", 0.758, 0.9048, 0.4347], ["O", 0.6766, 0.9788, 0.8365], ["Nb", 0.8161, 0.3247, 0.2585], ["O", 0.8303, 0.5519, 0.7474], ["Ti", 0.8372, 0.5713, 0.9071], ["Nb", 0.9244, 0.0032, 0.0548], ["O", 0.5247, 0.0894, 0.0043], ["O", 0.8285, 0.7215, 0.9502], ["Ti", 0.3691, 0.0583, 0.0122], ["Nb", 0.2014, 0.9712, 0.8254], ["O", 0.613, 0.7878, 0.9599], ["Nb", 0.311, 0.4543, 0.4606], ["Nb", 0.9823, 0.5137, 0.454], ["Ti", 0.5017, 0.7909, 0.4285], ["O", 0.5277, 0.3866, 0.1782], ["O", 0.4352, 0.811, 0.2846], ["O", 0.3106, 0.1877, 0.1023], ["O", 0.6291, 0.4459, 0.6836], ["Nb", 0.8541, 0.7073, 0.6346], ["O", 0.0555, 0.0484, 0.8076], ["O", 0.748, 0.3793, 0.1203], ["Ti", 0.3373, 0.8227, 0.159], ["O", 0.3127, 0.3584, 0.3152], ["O", 0.2328, 0.9356, 0.666], ["O", 0.7122, 0.5728, 0.226], ["O", 0.1666, 0.788, 0.4683], ["Nb", 0.1612, 0.2365, 0.0068], ["O", 0.2026, 0.7617, 0.2079], ["O", 0.7509, 0.0103, 0.079], ["O", 0.8972, 0.2407, 0.138], ["O", 0.926, 0.0323, 0.2252], ["O", 0.1283, 0.2793, 0.1682], ["O", 0.0611, 0.095, 0.0707], ["O", 0.1225, 0.4525, 0.4504], ["O", 0.8979, 0.4136, 0.5639], ["O", 0.4807, 0.4072, 0.4446], ["O", 0.4241, 0.1824, 0.3089], ["O", 0.1551, 0.1301, 0.3173], ["O", 0.768, 0.7999, 0.3158], ["O", 0.8159, 0.6184, 0.4856]]}, "run_times": ["r²SCAN and HSE06 on the channel's crystal in our DFT code (4 atoms): 11 s on 16 vCPUs (Intel Xeon).", "melt, quench and vibrations of the glass with PET-MAD, 6 runs (96 atoms): 1,550 to 1,651 s each on 4 vCPUs (AMD EPYC).", "r²SCAN relaxation of the glass in our DFT code, 6 runs (96 atoms): 234 to 542 s each on 16 vCPUs (AMD EPYC).", "levels of the glass in our DFT code, once with HSE06 and twice with dielectric-dependent PBE0, 6 runs (96 atoms): 279 to 1,022 s each on 16 vCPUs (AMD EPYC, Intel Xeon).", "melt and quench of the insulator on the channel with PET-MAD, 10 runs (289 atoms): 921 to 1,795 s each on 16 vCPUs (AMD EPYC).", "r²SCAN relaxation of the stack in our DFT code, 10 runs (379 atoms): 476 to 1,915 s each on 16 vCPUs (AMD EPYC, Intel Xeon)."]}